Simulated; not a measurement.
{"formula": "BaAg2SiTe2S2", "space_group": "C2", "property": "band gap", "method": {"name": "HSE06, without phonons or spin–orbit coupling, but for the values that name the coupling", "program": "dft", "known_error": "In our tests on 80 compounds of Cu or Ag, HSE06 missed the measured gap by 0.35 eV on average, and was usually too narrow."}, "notes": ["The change that spin–orbit coupling makes to the gap is from HSE06 made self-consistent with it.", "Coordinates of k are in the reciprocal axes of the conventional cell."], "structure": {"cell": {"a": 9.589, "b": 8.264, "c": 7.206, "beta": 131.65}, "sites": [["Ag", "2a", 0, 0, 0], ["Ag", "2a", 0, 0.3542, 0], ["Ba", "2b", 0, 0.6373, 0.5], ["Si", "2b", 0, 0.1102, 0.5], ["Te", "4c", 0.2089, 0.2832, 0.887], ["S", "4c", 0.1774, 0.9712, 0.4855]], "relaxed_in": "r²SCAN+rVV10", "starting_structure": "a calculated one from the Open Quantum Materials Database"}, "values": {"band_gap_eV": 1.52, "gap_type": "direct", "valence_top_at": "zone-boundary point k = (0, 1, 0)", "conduction_bottom_at": "zone-boundary point k = (0, 1, 0)", "least_direct_gap_eV": 1.52, "band_gap_with_spin_orbit_eV": 1.51, "least_direct_gap_with_spin_orbit_eV": 1.51}, "ground_state": {"method": "r²SCAN+rVV10", "program": "dft", "energy_above_hull_meV_per_atom": 72, "band_gap_eV": 1.0, "band_gap_with_spin_orbit_eV": 0.99, "magnetic_order": "none"}, "run_times": {"this_property": ["HSE06 single point with band energies (8 atoms, 75 k-points, bands at 5 k-points): 22 s on 16 vCPUs (AMD EPYC).", "HSE06 single point (8 atoms, 16 k-points): 10 s on 16 vCPUs (AMD EPYC).", "HSE06+SOC single point (8 atoms, 16 k-points): 46 s on 16 vCPUs (AMD EPYC).", "Together these used 21 vCPU-minutes."]}}